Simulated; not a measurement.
{"formula": "Ba3AgTa2O9", "space_group": "C2/m", "property": "altermagnetism and spin splitting", "method": {"name": "r²SCAN", "program": "dft", "known_error": "Its classing of a given order agreed with a second analysis for all 137 antiferromagnets in our tests, so it is as sure as the calculated order and structure."}, "notes": ["In the calculated order, spins are opposed in all of the Ag–Ag pairs at 5.85 Å and in none at 5.92 Å. The real crystal's pattern can be another.", "The values leave out spin–orbit coupling.", "The remaining notes are on the crystal's structure and ground state.", "r²SCAN can choose the wrong magnetic order, or give one to a crystal that really has none."], "caution": "The crystal's structure or ground state is in some doubt; see the notes after the results.", "structure": {"cell": {"a": 10.081, "b": 5.922, "c": 7.281, "beta": 92.61}, "sites": [["Ag", "2a", 0, 0, 0], ["Ba", "2c", 0, 0, 0.5], ["Ba", "4i", 0.3351, 0, 0.8398], ["Ta", "4i", 0.3296, 0, 0.3326], ["O", "2d", 0, 0.5, 0.5], ["O", "4f", 0.25, 0.25, 0.5], ["O", "4i", 0.1622, 0, 0.1908], ["O", "8j", 0.0992, 0.2676, 0.8145]], "relaxed_in": "r²SCAN", "starting_structure": "a calculated one from the Alexandria database"}, "values": {"is_altermagnet": false, "largest_spin_moment_within_a_sphere_μB": 0.48}, "ground_state": {"method": "r²SCAN", "program": "dft", "energy_above_hull_meV_per_atom": 22, "magnetic_order": "antiferromagnetic"}, "notes_on_the_results": {"notes": ["It isn't an altermagnet, since a translation takes one spin's atoms to the other's, which makes the two spins' bands the same at every k-point. None of the orders that were searched is one.", "The remaining notes are on the crystal's structure and ground state.", "The crystal's relaxation began in space group P-3m1 with 15 atoms in the primitive cell, and didn't keep that symmetry.", "Without a U, the gap in r²SCAN of a compound with moments on an open d shell can be several times too narrow."]}}